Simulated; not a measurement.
{"formula": "LiVPt6", "space_group": "P4/mmm", "property": "plasma frequency and Fermi velocity", "method": {"name": "r²SCAN", "program": "The DFT code and BoltzTraP2 26.3.1", "known_error": "In our tests on 28 metals, its plasma frequencies missed the measured ones by 13% in the median and were mostly too high, most of all in the magnets Fe and FeSn, at 1.7 and 2.6 times the measured."}, "notes": ["BoltzTraP2 interpolated the bands from 10736 irreducible k-points. The sums over the Fermi surface are at 300 K, without spin–orbit coupling. The plasma frequency is Drude's, unscreened. All electrons are taken to have one mean free path λ, which isn't calculated. Correlations that make electrons heavier are left out.", "These are the figures of the magnetic order that is given, and can change much with that order.", "The remaining notes are on the crystal's structure and ground state.", "r²SCAN can give a metal moments that are too large, or that the real one lacks, and can choose the wrong order."], "values": {"plasma_frequency_eV": 4.38, "rms_fermi_velocity_1e5_m_per_s": 3.53, "resistivity_times_mean_free_path_1e-16_ohm_m2": 9.86, "lowest_plasma_frequency_eV": 3.57, "highest_plasma_frequency_eV": 4.73, "resistivity_times_mean_free_path_along_best_axis_1e-16_ohm_m2": 8.51, "resistivity_times_mean_free_path_along_worst_axis_1e-16_ohm_m2": 14.5}, "structure": {"cell": {"a": 3.874, "c": 7.689}, "sites": [["Li", "1a", 0, 0, 0], ["V", "1b", 0, 0, 0.5], ["Pt", "1c", 0.5, 0.5, 0], ["Pt", "1d", 0.5, 0.5, 0.5], ["Pt", "4i", 0, 0.5, 0.2518]], "relaxed_in": "r²SCAN", "starting_structure": "a calculated one from the Alexandria database"}, "ground_state": {"method": "r²SCAN", "program": "dft", "energy_above_hull_meV_per_atom": 0, "magnetic_order": "antiferromagnetic"}, "notes_on_the_results": {"notes": ["The plasma frequency is 4.73 eV in the ab plane and 3.57 along c, with a root mean square of 4.38. On their own k-mesh, these sums have 0.85 states per eV and atom at the Fermi level.", "The resistivity times λ is 8.51 × 10⁻¹⁶ Ω m² in the ab plane and 14.5 along c, with a harmonic mean of 9.86."]}, "run_times": {"this_property": ["r²SCAN single point with band energies, 55 runs (16 atoms, 400 k-points, spin-polarised): from 31 s (bands at 38 k-points) to 4.7 min (bands at 371 k-points) on 16 vCPUs, summing to 78 min.", "BoltzTraP2, band interpolation and Boltzmann transport, 5 runs (16 atoms, 22 bands): from 4 s (38 irreducible k-points) to 19 s (1,391 irreducible k-points) on 4 vCPUs (AMD EPYC), summing to 43 s.", "BoltzTraP2, band interpolation and Boltzmann transport, 2 runs (16 atoms, 22 bands): 90 s (3,919 irreducible k-points) and 10 min (10,736 irreducible k-points) on 32 vCPUs.", "Together these used 27 vCPU-hours."]}}